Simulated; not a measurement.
{"material": "amorphous SiO₂/largely crystalline HfO₂ with an oxide layer of 75% Sr and 25% Ga", "family": "dipole layers between amorphous silica and largely crystalline hafnia", "design": {"dopant": "Sr", "codopant": "Ga", "share": 25}, "added_cations_1e14_per_cm2": {"Ga": 1.81, "Sr": 5.44}, "method": "Learned potentials made this structure. NEP89 quenched the two films, and PET-MAD relaxed them, and then, with every mass set to 25 u, melted the middle of the stack at 5000 K, held it at 3200 K for 4.5 ps, cooled it to 1400 K in 9 ps and then to 100 K, and relaxed it. r²SCAN at 500 eV (PAW, Γ point, dipole correction) then relaxed it for up to 12 steps, towards 0.12 eV/Å. Atoms tagged 0 stayed where the potentials put them, and those tagged 2 moved as one body. The undoped stacks' and crystalline oxides' values were calculated beforehand in the DFT code, with the same PAW files. A threshold shift is the vacuum step of a blank, which is the same stack with a layer of HfO₂, less this stack's.", "check_against_measurements": "This method missed its check: for six elements, differences between mean shifts were 0.32 V off, where 0.25 was allowed and predicting no change gives 0.44. That supports a large change's direction, and not its size. The other quantities are unchecked. No measured shift was compared for Ga. Measured with Sr alone, in other stacks: the most negative of five caps of unknown dose (Kirsch et al., Applied Physics Letters, 2008), whose shifts were 0.25 to 0.6 V in size (Sivasubramani et al., VLSI Symposium 2007).", "limits": "There is no silicon channel, gate metal or fixed charge, and the layer was put at the interface by hand. The potentials have no explicit long-range electrostatics. PET-MAD's energies favour large dipoles more than r²SCAN's do, so it probably exaggerates differences between layers. The slab's free faces can set its gap. The melt's height is fixed by an assumed volume for each oxide, which the added thickness mostly repeats.", "note": "This is one small glass. Its step scatters from glass to glass by 0.6 to 1.2 V, depending on the layer, so only the mean of many is a prediction. A state's shares are as the DFT code divides it among the atoms, and another division would give other shares.", "zero_of_the_shifts": "The blank only adds HfO₂ to HfO₂, which should shift nothing, yet its vacuum step lies 0.26 ± 0.05 V from that of the stack with no layer, for an unknown cause. So the zero of these shifts is unsure by about that much, and those from the blank were mostly more negative than the measured ones.", "threshold_shift_of_all_cells_V": {"mean": -0.777, "standard_error": 0.074, "cells": 128, "mean_from_the_stack_with_no_layer": -0.512}, "r2SCAN": {"vacuum_step_hafnia_less_silica_eV": -0.891, "slab_gap_eV": 3.921, "highest_filled_state_shares": {"O": 0.94, "Si": 0.04, "Hf": 0.01, "Sr": 0.01, "Ga": 0.0}, "lowest_empty_state_shares": {"O": 0.4, "Si": 0.0, "Hf": 0.6, "Sr": 0.0, "Ga": 0.0}, "threshold_shift_V": -0.404, "largest_force_left_eV_per_angstrom": 0.609, "dopants": {"Ga": {"effective_coordination_number": 3.82, "oxygen_bond_angstrom": 1.841, "share_of_its_oxygens_on_Si": 0.5, "share_of_its_oxygens_on_Hf": 0.5}, "Sr": {"effective_coordination_number": 5.31, "oxygen_bond_angstrom": 2.513, "share_of_its_oxygens_on_Si": 0.64, "share_of_its_oxygens_on_Hf": 0.5}}, "Si_O_Si_bridges": 40, "oxygens_on_one_Si": 16, "O_O_bonds": 0}, "structure_from_the_learned_potentials": {"cell_angstrom": [10.5, 10.5, 29.0], "elements": "O O Si O O O O Si O O O Si O O O Si O Si Si O O O O O O O Si O Si Si O O O Si O O Si O Si O Si O O O O Si O O Si O Si O O O O Si O O Si O O Si Si O O Si Si O Si Si O O O O Hf O O O O O O O O O Hf Hf O Hf Hf O O Hf O Hf O O O Hf O Hf Hf O O O O O O Hf Hf O O O Hf Hf O O Hf O Hf O O Hf O O O Hf O O O O Hf Hf O Hf O O O Hf O O O O Hf Hf O O O O Sr Ga Sr O O Sr Ga O O Sr Sr O Sr", "tags": "10001001100001100100101100100110101011111001100111110011100001001111001122121112221222121112211211212121222122111212121122221221111222112111212111111111111111111", "positions_angstrom": [[6.385, 9.129, 9.955], [10.329, 9.98, 5.495], [3.38, 1.358, 6.198], [6.757, 5.049, 8.392], [0.92, 9.409, 9.852], [6.169, 8.656, 5.695], [4.841, 9.188, 7.877], [2.597, 7.518, 13.209], [4.52, 4.843, 13.128], [3.032, 5.545, 5.27], [8.821, 7.913, 5.571], [7.364, 7.682, 6.238], [7.902, 3.769, 6.423], [8.462, 7.366, 10.298], [0.599, 1.965, 10.15], [0.332, 0.782, 6.314], [10.494, 8.426, 7.603], [4.187, 2.119, 9.18], [10.331, 9.633, 8.693], [9.469, 2.91, 8.419], [9.874, 3.867, 11.23], [4.723, 3.605, 9.019], [5.206, 5.547, 10.602], [5.228, 0.865, 9.564], [10.488, 4.592, 6.715], [1.016, 7.548, 5.304], [10.386, 3.37, 9.716], [3.54, 8.05, 5.932], [9.413, 3.357, 6.859], [5.111, 6.03, 12.171], [10.365, 4.223, 13.933], [0.295, 0.471, 7.917], [0.868, 10.136, 17.563], [10.304, 8.426, 5.973], [4.037, 7.26, 12.447], [1.853, 0.997, 5.878], [2.138, 9.401, 10.897], [6.511, 6.652, 12.563], [1.844, 1.802, 11.182], [8.191, 6.406, 14.555], [10.386, 3.205, 12.707], [9.912, 2.078, 5.991], [6.963, 6.157, 5.935], [6.936, 3.422, 10.51], [0.857, 4.561, 9.196], [3.625, 4.202, 6.036], [1.872, 6.428, 7.436], [2.794, 8.395, 14.545], [7.773, 8.375, 9.346], [3.613, 9.348, 10.194], [5.99, 4.417, 9.718], [2.072, 0.312, 11.752], [3.558, 1.579, 7.805], [3.666, 2.724, 5.347], [8.253, 10.179, 12.59], [4.975, 9.719, 9.386], [1.806, 8.325, 12.003], [4.324, 0.111, 5.731], [2.386, 6.914, 5.952], [5.187, 4.408, 6.404], [7.48, 7.823, 7.838], [9.74, 6.912, 16.984], [4.714, 9.126, 6.276], [2.556, 3.998, 7.26], [8.216, 6.181, 17.094], [8.99, 0.522, 13.723], [7.197, 6.456, 15.778], [3.163, 2.235, 10.425], [6.7, 4.818, 6.781], [1.29, 4.928, 7.671], [9.288, 2.023, 12.992], [8.78, 9.756, 9.189], [6.412, 5.694, 23.666], [1.162, 8.448, 21.905], [4.754, 0.402, 19.53], [1.153, 5.72, 21.714], [1.591, 2.045, 18.571], [6.036, 2.777, 14.236], [6.464, 2.238, 16.766], [4.666, 8.45, 21.893], [4.664, 0.475, 21.708], [6.412, 0.444, 23.661], [9.906, 9.7, 20.104], [2.909, 5.695, 23.66], [9.914, 9.568, 22.203], [8.16, 1.731, 23.298], [2.872, 4.515, 20.1], [8.161, 6.98, 23.295], [1.055, 0.303, 19.455], [4.929, 9.814, 17.89], [6.134, 5.213, 15.758], [4.662, 1.733, 23.292], [4.66, 3.198, 21.903], [4.438, 5.81, 19.531], [10.15, 6.67, 18.573], [9.911, 8.133, 23.73], [7.976, 0.672, 15.016], [6.18, 3.162, 18.434], [6.409, 8.135, 23.717], [2.946, 3.263, 17.556], [4.661, 6.985, 23.287], [2.812, 4.794, 15.707], [6.409, 2.885, 23.727], [9.782, 1.652, 19.626], [1.157, 3.196, 21.902], [9.909, 5.691, 23.666], [8.168, 8.445, 21.905], [1.233, 5.703, 19.552], [9.907, 4.315, 22.195], [9.908, 2.883, 23.723], [8.037, 10.183, 17.796], [4.557, 4.486, 17.975], [8.243, 5.658, 19.446], [2.908, 4.316, 22.195], [9.828, 2.032, 16.724], [2.915, 8.134, 23.716], [6.56, 8.569, 18.075], [9.915, 0.442, 23.674], [4.684, 4.08, 14.911], [9.537, 8.408, 16.49], [2.909, 2.884, 23.722], [2.914, 9.567, 22.191], [8.167, 0.469, 21.717], [4.663, 5.72, 21.71], [9.95, 4.553, 20.078], [1.16, 1.731, 23.294], [2.916, 0.443, 23.659], [6.622, 1.703, 19.691], [6.372, 4.772, 19.946], [6.438, 9.695, 20.045], [9.68, 10.413, 16.502], [6.412, 4.316, 22.197], [8.158, 3.192, 21.903], [1.158, 6.982, 23.294], [1.211, 4.426, 17.977], [5.004, 10.46, 14.656], [8.159, 5.719, 21.713], [10.187, 3.087, 18.349], [8.208, 3.875, 18.222], [2.901, 10.071, 19.982], [1.157, 0.473, 21.713], [2.703, 6.928, 19.125], [6.418, 9.568, 22.192], [8.214, 0.376, 19.668], [3.586, 2.421, 15.857], [1.418, 2.646, 12.507], [7.632, 7.471, 19.341], [1.648, 6.228, 13.364], [3.258, 8.146, 17.055], [6.058, 1.246, 15.267], [8.848, 6.238, 12.281], [10.351, 0.069, 14.508], [5.166, 7.17, 18.343], [7.609, 1.194, 10.736], [1.271, 5.285, 14.852], [0.226, 6.086, 16.067], [4.297, 2.12, 18.678], [8.22, 3.505, 15.435], [2.66, 0.382, 14.521], [6.502, 7.903, 16.077], [6.405, 8.768, 13.71]]}, "structure_after_r2SCAN": {"cell_angstrom": [10.5, 10.5, 29.0], "elements": "O O Si O O O O Si O O O Si O O O Si O Si Si O O O O O O O Si O Si Si O O O Si O O Si O Si O Si O O O O Si O O Si O Si O O O O Si O O Si O O Si Si O O Si Si O Si Si O O O O Hf O O O O O O O O O Hf Hf O Hf Hf O O Hf O Hf O O O Hf O Hf Hf O O O O O O Hf Hf O O O Hf Hf O O Hf O Hf O O Hf O O O Hf O O O O Hf Hf O Hf O O O Hf O O O O Hf Hf O O O O Sr Ga Sr O O Sr Ga O O Sr Sr O Sr", "tags": "10001001100001100100101100100110101011111001100111110011100001001111001122121112221222121112211211212121222122111212121122221221111222112111212111111111111111111", "positions_angstrom": [[6.361, 9.076, 9.98], [10.329, 9.98, 5.495], [3.38, 1.358, 6.198], [6.757, 5.049, 8.392], [0.944, 9.345, 9.807], [6.169, 8.656, 5.695], [4.841, 9.188, 7.877], [2.57, 7.341, 13.135], [4.381, 4.52, 12.954], [3.032, 5.545, 5.27], [8.821, 7.913, 5.571], [7.364, 7.682, 6.238], [7.902, 3.769, 6.423], [8.384, 7.385, 10.315], [0.843, 1.908, 9.996], [0.332, 0.782, 6.314], [10.494, 8.426, 7.603], [4.226, 2.099, 9.159], [10.331, 9.633, 8.693], [9.469, 2.91, 8.419], [9.987, 3.612, 11.215], [4.723, 3.605, 9.019], [5.012, 5.63, 10.505], [5.282, 0.856, 9.508], [10.488, 4.592, 6.715], [1.016, 7.548, 5.304], [10.485, 3.242, 9.666], [3.54, 8.05, 5.932], [9.413, 3.357, 6.859], [4.984, 5.802, 12.15], [10.539, 3.942, 13.985], [0.295, 0.471, 7.917], [0.856, 9.674, 17.168], [10.304, 8.426, 5.973], [4.1, 7.135, 12.565], [1.853, 0.997, 5.878], [2.166, 9.277, 10.828], [6.445, 6.198, 12.614], [1.966, 1.68, 11.132], [8.521, 5.874, 14.159], [10.497, 3.005, 12.706], [9.912, 2.078, 5.991], [6.963, 6.157, 5.935], [6.939, 3.759, 10.63], [0.857, 4.537, 9.191], [3.625, 4.202, 6.036], [1.872, 6.428, 7.436], [2.623, 8.226, 14.472], [7.777, 8.425, 9.338], [3.653, 9.31, 10.164], [5.914, 4.534, 9.701], [2.108, 0.178, 11.687], [3.558, 1.579, 7.805], [3.666, 2.724, 5.347], [8.242, 10.116, 12.226], [5.007, 9.706, 9.374], [1.88, 8.143, 11.874], [4.324, 0.111, 5.731], [2.386, 6.914, 5.952], [5.187, 4.408, 6.404], [7.48, 7.823, 7.838], [9.88, 6.575, 16.718], [4.714, 9.126, 6.276], [2.556, 3.998, 7.26], [8.505, 5.602, 16.613], [9.015, 0.266, 13.433], [7.45, 6.009, 15.308], [3.351, 2.145, 10.518], [6.7, 4.818, 6.781], [1.29, 4.928, 7.671], [9.331, 1.881, 12.995], [8.787, 9.739, 9.147], [6.388, 5.184, 23.209], [1.138, 7.938, 21.449], [4.729, -0.064, 19.074], [1.13, 5.21, 21.257], [1.562, 1.594, 18.205], [6.061, 2.422, 13.687], [6.294, 2.023, 16.231], [4.642, 7.94, 21.437], [4.64, -0.036, 21.252], [6.388, -0.066, 23.205], [9.879, 9.173, 19.644], [2.886, 5.185, 23.203], [9.891, 9.058, 21.746], [8.136, 1.22, 22.842], [2.882, 4.008, 19.576], [8.137, 6.469, 22.839], [1.018, -0.165, 19.057], [4.873, 9.447, 17.371], [6.321, 4.822, 15.347], [4.638, 1.222, 22.836], [4.637, 2.688, 21.446], [4.438, 5.39, 19.072], [10.126, 6.32, 18.34], [9.888, 7.622, 23.274], [7.964, 0.317, 14.717], [6.147, 2.707, 18.055], [6.386, 7.625, 23.261], [2.928, 2.876, 17.227], [4.638, 6.474, 22.83], [2.935, 4.441, 15.513], [6.386, 2.375, 23.27], [9.736, 1.125, 19.239], [1.134, 2.685, 21.446], [9.885, 5.18, 23.209], [8.144, 7.934, 21.449], [1.209, 5.225, 19.142], [9.883, 3.804, 21.739], [9.884, 2.373, 23.267], [7.941, 9.766, 17.329], [4.605, 4.064, 17.521], [8.228, 5.17, 18.987], [2.884, 3.806, 21.739], [9.82, 1.567, 16.363], [2.891, 7.624, 23.26], [6.429, 8.105, 17.533], [9.891, -0.068, 23.218], [4.761, 3.7, 14.702], [9.449, 7.999, 16.168], [2.885, 2.374, 23.266], [2.891, 9.057, 21.735], [8.143, -0.041, 21.261], [4.639, 5.209, 21.254], [9.942, 4.051, 19.642], [1.136, 1.221, 22.838], [2.892, -0.067, 23.203], [6.603, 1.173, 19.208], [6.343, 4.286, 19.525], [6.384, 9.168, 19.573], [9.642, 9.977, 16.116], [6.388, 3.806, 21.74], [8.134, 2.681, 21.446], [1.135, 6.471, 22.838], [1.119, 3.971, 17.53], [5.048, 10.203, 13.966], [8.135, 5.209, 21.257], [10.173, 2.581, 17.999], [8.168, 3.376, 17.842], [2.876, 9.577, 19.506], [1.133, -0.038, 21.257], [2.675, 6.499, 18.946], [6.394, 9.057, 21.735], [8.173, -0.176, 19.222], [3.606, 2.029, 15.533], [1.505, 2.445, 12.483], [7.446, 6.895, 18.741], [1.737, 5.977, 13.206], [2.856, 7.802, 16.868], [6.049, 0.908, 14.797], [8.551, 5.712, 11.823], [10.335, -0.335, 14.156], [4.964, 6.788, 17.802], [6.894, 1.549, 11.433], [1.412, 5.076, 14.725], [0.765, 6.161, 16.029], [4.275, 1.7, 18.318], [8.297, 3.137, 15.162], [2.66, 0.11, 14.294], [6.742, 7.447, 15.612], [6.514, 8.469, 13.234]]}, "run_times": ["melt and quench of 2 cells with the learned potential PET-MAD, 64 runs (161 atoms): 2,079 to 7,228 s each on 4 vCPUs (AMD EPYC, Intel Xeon).", "r²SCAN relaxation, 128 runs (161 atoms): 100 to 903 s each on 16 vCPUs (AMD EPYC, Intel Xeon).", "HSE06 single point, 4 runs (161 atoms): 386 to 603 s each on 16 vCPUs (AMD EPYC)."]}